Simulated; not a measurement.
{"formula": "InN", "space_group": "P6_3mc", "property": "relaxed structure and ground state", "method": {"name": "r²SCAN", "program": "VASP 6.6.1", "in_general": "The crystal is relaxed with density functional theory in VASP, a plane-wave PAW code, using r²SCAN, a meta-GGA functional, with spin. DFT starts from a learned potential's guess (PET-MAD or PET-OMat) where that lies near the starting structure, and from the starting structure too where the guess goes far. A few collinear magnetic orders are tried wherever a moment survives, and the relaxation keeps the starting symmetry unless such an order lowers it. All this is at 0 K, for perfectly ordered crystals, without zero-point energy, spin–orbit coupling, a Hubbard U or long-range dispersion forces. VASP gives the energies, forces and stresses, and our own optimiser moves the atoms and the cell, with the stress corrected for the finite cutoff."}, "values": {"volume_Å3_per_atom": 15.59, "density_g_per_cm3": 6.86, "formation_energy_eV_per_atom": -0.099, "cohesive_energy_eV_per_atom": 3.69, "band_gap_eV": 0.07, "least_direct_gap_eV": 0.07, "magnetic_order": "none"}, "structure": {"cell": {"a": 3.547, "c": 5.723}, "sites": [["In", "2b", "1/3", "2/3", 0], ["N", "2b", "1/3", "2/3", 0.3793]], "relaxed_in": "r²SCAN", "starting_structure": "a measured one from the Crystallography Open Database", "before_relaxation": {"space_group": "P6_3mc", "cell": {"a": 3.533, "c": 5.693}, "sites": [["In", "2b", "1/3", "2/3", 0], ["N", "2b", "1/3", "2/3", 0.375]]}}, "measured": ["Measured at an unlisted temperature: a = 3.533 Å and c = 5.693 Å (Juza and Hahn, Zeitschrift für anorganische und allgemeine Chemie, 1938; COD 1010169). Cells that old were often given in kX units, and so may be 0.2% too short. The relaxed volume is 1.3% larger. In the measured cell, the relaxed fractional coordinates put every atom within 0.02 Å of its measured place."], "notes_on_the_results": {"notes": ["Relaxed InN: space group P6_3mc, 4 atoms in the primitive cell, 15.59 Å³ per atom, 6.86 g/cm³", "Neighbours: In has 4 N (3 at 2.16 and 1 at 2.17 Å) [InN₄ tetrahedron]. N has 4 In (3 at 2.16 and 1 at 2.17 Å). The shortest In–In distance is 3.52 Å.", "Formation energy: −0.099 eV per atom, from tetragonal In (space group I4/mmm) and N₂ molecules.", "Cohesive energy: 3.69 eV per atom, from free atoms. The elements' own are In 2.40, N 4.78. These all leave out spin–orbit coupling, which usually lowers a free atom's energy more than a bound one's, and so would probably lower the crystal's cohesive energy by up to about 0.10 eV per atom.", "Magnetism: no moments survive from a start with parallel spins.", "Band gap (r²SCAN): 0.07 eV, direct, at Γ."]}, "run_times": {"this_calculation": ["VASP, r²SCAN single point (4 atoms, 100 k-points, spin-polarised, light settings): 43 s on 4 vCPUs (Intel Xeon).", "The learned potential PET-OMat, finite-difference Hessian to precondition DFT's relaxation, 2 runs (4 atoms): 10 to 11 s each on 4 vCPUs (AMD EPYC).", "VASP, r²SCAN relaxation (4 atoms, 486 k-points, 2 steps): 2.7 min on 4 vCPUs (Intel Xeon).", "VASP, r²SCAN relaxation (4 atoms, 2,250 k-points, 1 step): 69 s on 16 vCPUs (Intel Xeon).", "VASP, r²SCAN single point with band energies (4 atoms, 847 k-points, bands at 158 k-points): 3.0 min on 4 vCPUs (AMD EPYC).", "Together these used 45 vCPU-minutes."]}}